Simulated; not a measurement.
{"formula": "Zr2MoPd", "space_group": "P4/mmm", "property": "electric field gradients and quadrupole couplings", "method": {"name": "r²SCAN", "program": "our DFT code", "known_error": "In our tests on 74 crystals, 83 quadrupole couplings of various elements lay typically 10% from the measured ones, and within 25% four times in five, though small ones can be far off."}, "notes": ["The gradients are for atoms at rest. Vzz is the tensor's principal value of largest size. A coupling is the size of eQVzz/h, for the isotope's tabulated quadrupole moment Q (Stone, IAEA, INDC(NDS)-0833, 2021).", "The gradient at Pd is what is left of large parts that cancel. In our repeats of gradients over 0.3 × 10²¹ V/m² that passed our other checks, our DFT code's and VASP's sizes differed by over a quarter at 3 of 36 sites of Pd and 12 of 55 of Pt."], "caution": "Some of these results are doubtful; see the notes after them.", "values": {"sites": {"Zr": {"Vzz_1e21_V_per_m2": 3.61, "asymmetry": 0.07, "isotope": "91Zr", "quadrupole_coupling_size_MHz": 15.4, "highest_NQR_line_MHz": 4.6}, "Mo": {"Vzz_1e21_V_per_m2": -8.26, "asymmetry": 0.0, "Vzz_axis": "along c", "isotope": "95Mo", "quadrupole_coupling_size_MHz": 4.39, "highest_NQR_line_MHz": 1.32}, "Pd": {"Vzz_1e21_V_per_m2": 7.62, "asymmetry": 0.0, "isotope": "105Pd", "quadrupole_coupling_size_MHz": 122, "highest_NQR_line_MHz": 36.5}}}, "structure": {"cell": {"a": 4.67, "c": 3.375}, "sites": [["Zr", "2e", 0, 0.5, 0.5], ["Mo", "1a", 0, 0, 0], ["Pd", "1c", 0.5, 0.5, 0]], "relaxed_in": "r²SCAN", "starting_structure": "a calculated one from the Alexandria database"}, "ground_state": {"method": "r²SCAN", "program": "our DFT code", "energy_above_hull_meV_per_atom": 66, "magnetic_order": "none"}, "notes_on_the_results": {"notes": ["By Löwdin's projections, Mo's d orbitals hold 5.60 electrons, and dxy + dx²−y² − (dxz + dyz)/2 − dz² is +0.02, with z along the axis of Vzz. These counts move charge from anions to cations, so they compare only between sites with like neighbours, and to about 0.03 electron. A positive imbalance makes Vzz more positive, but uneven p orbitals, which aren't counted, often outweigh it.", "At Zr and Pd, a coarser mesh of k-points may change the gradient by up to a quarter, or by 0.04 × 10²¹ V/m² where it is small.", "The remaining notes are on the crystal's structure and ground state.", "The crystal lies 66 meV per atom above another structure of this formula, one from OQMD in space group P4/mmm too but with its atoms arranged differently."]}, "run_times": {"this_property": ["Our DFT code, r²SCAN single point with electric field gradients (4 atoms, 13,294 k-points): 7 s on 16 vCPUs (AMD EPYC).", "Our DFT code, r²SCAN single point with electric field gradients (4 atoms, 5,400 k-points): 33 s on 4 vCPUs (Intel Xeon).", "Our DFT code, r²SCAN single point (4 atoms, 2,744 k-points): 34 s on 4 vCPUs (Intel Xeon).", "Together these used 6.3 vCPU-minutes."]}}